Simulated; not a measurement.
{"formula": "Ag4HfSe4", "space_group": "I-42m", "property": "dielectric response", "method": {"name": "r²SCAN perturbation theory for the field, and r²SCAN+rVV10 finite displacements for the vibrations, at 0 K", "program": "dft", "known_error": "In our tests against measurements, in r²SCAN, electronic permittivities over 5, in transition metals' compounds, were typically 16% too high (12 crystals), and static ones under 20 in those compounds were 13% off (10, mostly measured at room temperature)."}, "notes": ["In our tests on crystals that have gaps under 1.5 eV and no Pb or Bi, the electronic permittivity was up to 40% off.", "The indices and the reflectance, at normal incidence, hold well below the gap and above the vibrations, and the polarisability is by Clausius and Mossotti's relation. A single permittivity is a mean over directions, and the single index and the reflectance follow from the mean electronic permittivity. The principal indices are listed lowest first, and the birefringence is their spread.", "Tensors have x along a and y in the plane of a and b, and a Born tensor is that of the atom at its site's listed position, with a row for each direction of the field. An element's sites are numbered in the structure's order.", "The listed frequencies are harmonic, at Γ and transverse, with each degenerate set given once. Stability away from Γ wasn't calculated.", "The static permittivity is for a cell that keeps its shape, so it leaves out any part from a piezoelectric strain.", "The values leave out spin–orbit coupling.", "The remaining notes are on the crystal's structure and ground state.", "r²SCAN+rVV10 puts Cu's and Ag's filled d levels too high, so such a compound's gap is typically 0.6 to 1.1 eV too narrow, and can close."], "caution": "Some of these results are doubtful; see the notes after them.", "values": {"static_permittivity": 8.75, "electronic_permittivity": 6.66, "ionic_permittivity": 2.09, "refractive_index": 2.58, "principal_refractive_indices": [2.55, 2.597, 2.597], "birefringence": 0.047, "reflectance_below_the_gap": 0.195, "electronic_polarisability_Å3_per_formula_unit": 35.7, "static_permittivity_tensor": [[9.17, 0, 0], [0, 9.17, 0], [0, 0, 7.91]], "electronic_permittivity_tensor": [[6.74, 0, 0], [0, 6.74, 0], [0, 0, 6.5]], "born_charges_e": [{"site": "Ag1", "mean": 0.73, "tensor": [[0.78, 0, 0], [0, 0.65, 0], [0, 0, 0.76]]}, {"site": "Ag2", "mean": 1.12, "tensor": [[1.14, -0.21, 0], [-0.21, 1.14, 0], [0, 0, 1.07]]}, {"site": "Hf", "mean": 2.18, "tensor": [[2.21, 0, 0], [0, 2.21, 0], [0, 0, 2.12]]}, {"site": "Se", "mean": -1.47, "tensor": [[-1.48, -0.55, -0.61], [-0.55, -1.48, -0.61], [-0.53, -0.53, -1.44]]}], "infrared_active_frequencies_cm-1": [14, 70, 83, 88, 102, 112, 146, 148, 157, 239, 241], "permittivity_that_each_adds": [0.77, 0.03, 0.0, 0.09, 0.19, 0.12, 0.0, 0.12, 0.24, 0.16, 0.36], "other_optical_frequencies_cm-1": [29, 62, 148, 149, 156, 236], "highest_polar_longitudinal_frequency_cm-1": 251}, "structure": {"cell": {"a": 6.243, "c": 11.747}, "sites": [["Ag", "4c", 0, 0.5, 0], ["Ag", "4e", 0, 0, 0.2668], ["Hf", "2a", 0, 0, 0], ["Se", "8i", 0.2349, 0.2349, 0.125]], "relaxed_in": "r²SCAN+rVV10", "starting_structure": "a calculated one from the Alexandria database"}, "ground_state": {"method": "r²SCAN+rVV10", "program": "dft", "energy_above_hull_meV_per_atom": 95, "magnetic_order": "none"}, "notes_on_the_results": {"notes": ["Of the 2.09 that the ions add to the mean permittivity, 0.77 comes from the vibration at 14 cm⁻¹ (kinetic energy 73% Ag and 27% Se), 0.36 from that at 241 cm⁻¹ (68% Se and 28% Hf) and 0.24 from that at 157 cm⁻¹ (65% Se and 31% Ag). The polar vibrations' mean frequency, weighted by what each adds and taken over inverse squares, is 22 cm⁻¹.", "The lowest optical vibration's kinetic energy is 73% Ag and 27% Se, and the highest one's 68% Se and 28% Hf.", "The lowest frequency is too near zero to tell whether the crystal would distort, since for such a vibration a real one under 20 cm⁻¹ can't be told from an imaginary one."]}, "run_times": {"this_property": ["r²SCAN+rVV10 finite-difference Γ-point phonons with their ground state (9 atoms, 75 k-points): 57 s on 16 vCPUs (Intel Xeon).", "r²SCAN DFPT permittivity and Born charges with their ground state (9 atoms, 75 k-points, further k-points of its own for the field's response): 24 s on 16 vCPUs (AMD EPYC).", "Together these used 22 vCPU-minutes."]}}